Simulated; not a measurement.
{"formula": "Ir5In3", "space_group": "Cmmm", "property": "electric field gradients and quadrupole couplings", "method": {"name": "r²SCAN", "program": "dft", "known_error": "These runs use's own PAW data, which differ from the ground state's."}, "notes": ["The gradients are for atoms at rest. Vzz is the tensor's principal value of largest size. A coupling is the size of eQVzz/h, for the isotope's tabulated quadrupole moment Q (Stone, IAEA, INDC(NDS)-0833, 2021). A site's number counts its element's sites in the structure's order.", "Spin–orbit coupling is left out, which can move the gradients at and beside Ir and In. In our tests it moved some heavy elements' by next to nothing, and Bi's in Bi₂Se₃ by over half."], "caution": "Some of these results are doubtful; see the notes after them.", "values": {"sites": {"Ir1": {"Vzz_1e21_V_per_m2": 4.32, "asymmetry": 0.38, "Vzz_axis": "along c", "isotope": "191Ir", "quadrupole_coupling_size_MHz": 85.2, "highest_NQR_line_MHz": 43.6}, "Ir2": {"Vzz_1e21_V_per_m2": 15.7, "asymmetry": 0.67, "Vzz_axis": "along a", "isotope": "191Ir", "quadrupole_coupling_size_MHz": 311, "highest_NQR_line_MHz": 167}, "Ir3": {"Vzz_1e21_V_per_m2": 16.2, "asymmetry": 0.89, "Vzz_axis": "along a", "isotope": "191Ir", "quadrupole_coupling_size_MHz": 320, "highest_NQR_line_MHz": 180}, "In1": {"Vzz_1e21_V_per_m2": 6.44, "asymmetry": 0.95, "isotope": "115In", "quadrupole_coupling_size_MHz": 120, "highest_NQR_line_MHz": 18.5}, "In2": {"Vzz_1e21_V_per_m2": -2.6, "asymmetry": 0.75, "isotope": "115In", "quadrupole_coupling_size_MHz": 48.6, "highest_NQR_line_MHz": 7.72}}}, "structure": {"cell": {"a": 7.449, "b": 8.369, "c": 4.139}, "sites": [["Ir", "2a", 0, 0, 0], ["Ir", "4e", 0.25, 0.25, 0], ["Ir", "4h", 0.2542, 0, 0.5], ["In", "2b", 0.5, 0, 0], ["In", "4j", 0, 0.2354, 0.5]], "relaxed_in": "r²SCAN", "starting_structure": "a guess, made by putting other elements into a known structure and scaling its cell"}, "ground_state": {"method": "r²SCAN", "program": "dft", "energy_above_hull_meV_per_atom": 175, "magnetic_order": "none"}, "notes_on_the_results": {"notes": ["By Löwdin's projections in the DFT code, Ir1's d orbitals hold 7.95 electrons, and dxy + dx²−y² − (dxz + dyz)/2 − dz² is −0.02, with z along the axis of Vzz; Ir2's d orbitals hold 8.13 electrons, and dxy + dx²−y² − (dxz + dyz)/2 − dz² is −0.09, with z along the axis of Vzz; Ir3's d orbitals hold 8.12 electrons, and dxy + dx²−y² − (dxz + dyz)/2 − dz² is −0.05, with z along the axis of Vzz. These counts move charge from anions to cations, so they compare only between sites with like neighbours, and to about 0.03 electron. A positive imbalance makes Vzz more positive, but uneven p orbitals, which aren't counted, often outweigh it.", "The gradient at Ir1, Ir2 and Ir3 is less sure than the known error says.", "At In1 and In2, a coarser mesh of k-points may change the gradient by up to a quarter, or by 0.04 × 10²¹ V/m² where it is small.", "Where the asymmetry is near 1, Vzz's sign and axis say little."]}, "run_times": {"this_property": ["r²SCAN single point with electric field gradients (8 atoms, 3,146 k-points): 2.2 min on 4 vCPUs (Intel Xeon).", "r²SCAN single point with electric field gradients on a coarser k-mesh as a check (8 atoms, 1,458 k-points): 38 s on 4 vCPUs (Intel Xeon).", "r²SCAN single point (8 atoms, 686 k-points): 49 s on 4 vCPUs (AMD EPYC).", "Together these used 15 vCPU-minutes."]}}